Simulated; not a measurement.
{"property": "formation energy and charge levels of a defect in a 2D semiconductor or insulator", "host": "monolayer WSe₂ (2H)", "formula": "WSe2", "defect": "an interstitial of Ta inside the layer", "symbol": "Ta_i", "series": ["Interstitials in monolayer WSe₂, with what is put in changing", "Monolayers with Ta as an interstitial, with the host changing"], "method": "Plane-wave PAW DFT in our DFT code, on a free-standing monolayer that repeats only in its plane, with no symmetry and no vibrations. r²SCAN+rVV10 made 101 rough relaxations in a cell of 48 sites at one k-point, from different sites, remade bonds, random moves and net spins, and from the lowest neutral shapes among 120 relaxations in a learned potential. The search had no starts from the learned potential PET-MAD. In 3,051 other cases its starts gave a neutral form over 0.1 eV (4% of a typical gap) below the other first starts' in 1.0%, and such a form of another defect in 2.4%. That test covered only neutral states. r²SCAN+rVV10 relaxed the lowest few at each charge in the main cell of 108 sites at Γ, and HSE06, which has no dispersion here, relaxed the lowest few of those, and each charge's shape at the next. r²SCAN+rVV10 also tried HSE06's lowest. rev-vdW-DF2 relaxed only r²SCAN+rVV10's lowest, or failing that HSE06's. Each of these three functionals has its own lattice, which is held. Forces were brought under 0.025 eV/Å. The charges from −2 to +2 were tried. The screened hybrid is a single point on HSE06's structure. It is r²SCAN with a share of exact exchange that follows the sheet's calculated screening, from 6% at short range to 100% at long range. Spin–orbit coupling is only in the values that name it, which are single points with any moment along the normal. Each listed charge's lowest state in the main cell was tested by our DFT code's search for lower electronic states. A charged cell is corrected to a lone defect by our own form of the dielectric-slab correction (after Komsa and others, Phys. Rev. X 4, 031044), with r²SCAN+rVV10's static polarisabilities and the far atoms' potentials. The large cell has 243 sites.", "lab_check_and_known_error": "This kind missed its lab check for levels, sites and ionisation energies, and passed it for the type of doping. The levels were measured by tunnelling in Mo and W dichalcogenides on substrates, while these sheets are free, and are themselves uncertain by 0.1 to 0.35 eV. With spin–orbit shifts added, HSE06's one-electron levels missed 21 measured depths by 0.30 eV on average (14% of the gap, against a mark of 10%), mostly by being shallower, and ordered 87% of clearly different pairs rightly. Its charge transition levels missed 12 by 0.29 eV (15%), the screened hybrid's by 0.27 (14%), and both ordered only 55% rightly. HSE06 had the measured type of doping in 24 of 26 cases, and the site, shape or spin in 10 of 14, some of them measured on thicker crystals, and two hosts' ionisation energies missed by 3% on average. Before doubtful measurements were set aside those were 25 of 29, 10 of 15 and, for three hosts, 6%. No formation energy was checked against a measurement. In r²SCAN+rVV10, and mostly in Mo and W dichalcogenides, a cell about twice as large moved formation energies and levels by 0.02 eV on average (under 1% of the mean energy or gap), though a shallow carrier's can move by 0.2. In that functional VASP repeated 49 formation energies to 0.02 eV on average (0.7% of their mean size), and 99 levels to under 0.01 eV (0.3% of the gap). In 59 cases from across this kind, a search with three times the starts found an HSE06 state that was over 0.1 eV lower (4% of a typical gap) at 10 of 195 charges, by up to 0.85 eV, though at none in a Mo or W dichalcogenide.", "definitions": "A defect counts as named while its guests stay near their sites and no other atom leaves its own by most of a bond. Other defects of the same atoms, such as swaps, weren't searched in full. Charge transition levels are thermodynamic, between the lowest shapes and spins found at each charge, and include the weakly screened energy of charging a sheet in vacuum. Of the band gaps, only the screened hybrid's and G₀W₀'s have that energy too, so a level just beyond another method's edge (a negative depth) can be inside a free sheet's gap. The screened hybrid's depths can be a few tenths of an eV too large, as its gap is mostly wider than G₀W₀'s and lacks spin–orbit coupling. A substrate or a dielectric would narrow the gap, and make donors and acceptors shallower. A carrier spreads over the cell if its mean weight on the outer half of the atoms is over 60% of that on all. A charge that is only such a carrier isn't counted, and a method that doesn't hold a charge has no value for its levels. A defect that is positive at mid-gap acts as a donor, and one that is negative as an acceptor, while a neutral one may still be a deep trap. There two charges are given where a level lies within 0.1 eV, and a neutral defect's spread carrier counts as given up. The screening length is 2π times the in-plane polarisability. One-electron levels are Kohn–Sham eigenvalues above that method's valence band, aligned by the far atoms with no charge correction. They're among the ten bands on either side of the last filled one, less those that spread over the cell. Without spin or spin–orbit coupling each holds two electrons. HSE06's solid reservoirs have r²SCAN+rVV10's cells, which are scaled to its own minimum unless they hold layers, chains or molecules. In a limit that is rich in one of the host's elements, the monolayer sets the other's, and no further compound is considered. A method in which the monolayer is unstable against its elements has no such limits. Heights count from the bent sheet, and nearest atoms are in Å from the defect's middle, with z along the normal. Moments are Hirshfeld's. A small v is a vacancy.", "notes": ["In HSE06 and r²SCAN+rVV10 neutral Ta_i is metastable, since the same atoms are lower as another defect, which is described at the end. No barrier between them was calculated, and no other neutral value is of that form.", "At the charge +2, r²SCAN+rVV10 didn't hold a further hole at the defect.", "In HSE06 the level to the charge -2 lies well inside the conduction band, and isn't listed."], "host_values": {"lattice_constants_Å": {"HSE06": [3.287], "r²SCAN+rVV10": [3.299], "rev-vdW-DF2": [3.304]}, "bonds_in_HSE06_Å": {"W–Se": [2.52]}, "band_gap_eV": {"HSE06": 2.08, "screened hybrid": 2.58, "r²SCAN+rVV10": 1.7, "rev-vdW-DF2": 1.6, "r²SCAN+rVV10 with spin–orbit coupling": 1.41, "G₀W₀ from r²SCAN, on HSE06's structure": 2.35}, "valence_band_from_the_vacuum_eV": {"HSE06": -5.47, "screened hybrid": -5.77, "r²SCAN+rVV10": -5.34, "rev-vdW-DF2": -5.31, "r²SCAN+rVV10 with spin–orbit coupling": -5.09}, "static_screening_length_in_r²SCAN+rVV10_Å": 44.1, "formation_energy_eV_per_formula_unit": {"HSE06": -1.94, "r²SCAN+rVV10": -1.62, "rev-vdW-DF2": -1.48}}, "formation_energy_when_neutral_eV": {"caution": "Some of these results are doubtful; see the notes after them.", "from bcc Ta": {"HSE06": 4.89, "r²SCAN+rVV10": 4.89, "rev-vdW-DF2": 4.95, "r²SCAN+rVV10 in the large cell": 4.78}, "notes_on_the_results": {"caution": ["At the charge 0 the same atoms were 2.1 eV lower as another defect, in HSE06, which isn't counted."]}}, "energy_released_as_the_free_neutral_atom_joins_the_sheet_eV": {"HSE06": 2.68, "r²SCAN+rVV10": 3.41, "rev-vdW-DF2": 3.31, "r²SCAN+rVV10 in the large cell": 3.53}, "charge_with_the_Fermi_level_at_mid_gap": {"HSE06": "+1 or 0", "screened hybrid": "+1 or 0", "r²SCAN+rVV10": "+1 or 0", "rev-vdW-DF2": "+1 or 0"}, "charges_stable_within_the_gap": {"HSE06": [1, 0, -1], "screened hybrid": [1, 0, -1]}, "charge_transition_levels": [{"transition": "(+1/0)", "caution": "Some of these results are doubtful; see the notes after them.", "from_the_vacuum_eV": {"HSE06": -4.41, "screened hybrid": -4.44, "r²SCAN+rVV10": -4.46, "rev-vdW-DF2": -4.48, "r²SCAN+rVV10 with spin–orbit coupling": -4.44, "r²SCAN+rVV10 in the large cell": -4.49}, "above_the_valence_band_eV": {"HSE06": 1.06, "screened hybrid": 1.32, "r²SCAN+rVV10": 0.89, "rev-vdW-DF2": 0.83, "r²SCAN+rVV10 with spin–orbit coupling": 0.65, "r²SCAN+rVV10 in the large cell": 0.86}, "below_the_conduction_band_eV": {"HSE06": 1.02, "screened hybrid": 1.25, "r²SCAN+rVV10": 0.81, "rev-vdW-DF2": 0.77, "r²SCAN+rVV10 with spin–orbit coupling": 0.76, "r²SCAN+rVV10 in the large cell": 0.85}, "notes_on_the_results": {"caution": ["At the charge +1 the same atoms were 1.2 eV lower as another defect, in r²SCAN+rVV10's rough search, which isn't counted. At the charge 0 the same atoms were 2.1 eV lower as another defect, in HSE06, which isn't counted."]}}, {"transition": "(0/-1)", "caution": "Some of these results are doubtful; see the notes after them.", "from_the_vacuum_eV": {"HSE06": -4.0, "screened hybrid": -3.96, "r²SCAN+rVV10": -4.0, "rev-vdW-DF2": -4.06, "r²SCAN+rVV10 with spin–orbit coupling": -4.02, "r²SCAN+rVV10 in the large cell": -4.03}, "above_the_valence_band_eV": {"HSE06": 1.48, "screened hybrid": 1.81, "r²SCAN+rVV10": 1.35, "rev-vdW-DF2": 1.26, "r²SCAN+rVV10 with spin–orbit coupling": 1.07, "r²SCAN+rVV10 in the large cell": 1.31}, "below_the_conduction_band_eV": {"HSE06": 0.6, "screened hybrid": 0.77, "r²SCAN+rVV10": 0.35, "rev-vdW-DF2": 0.34, "r²SCAN+rVV10 with spin–orbit coupling": 0.35, "r²SCAN+rVV10 in the large cell": 0.39}, "notes_on_the_results": {"caution": ["At the charge 0 the same atoms were 2.1 eV lower as another defect, in HSE06, which isn't counted. At the charge -1 the same atoms were 0.7 eV lower as another defect, in r²SCAN+rVV10's rough search, which isn't counted."]}}], "agreement_of_the_methods": "HSE06, r²SCAN+rVV10 and rev-vdW-DF2 agree on the sign of the formation energy from the elements, and span 0.06 eV, or 1% of the largest. HSE06, screened hybrid, r²SCAN+rVV10 and rev-vdW-DF2 agree on its charge at mid-gap, though a level lies close to there. From the vacuum, the 4 functionals' (+1/0) levels span 0.07 eV, or 3% of HSE06's gap. From the vacuum, the 4 functionals' (0/-1) levels span 0.10 eV, or 5% of HSE06's gap.", "states": [{"charge": 1, "method": "HSE06", "net_spin_μB": 0, "structure": "One W lies in the sheet's middle plane, in a hollow, with 5 W at 2.44 (×2) and 3.87 (×3) Å, 1 Ta at 2.46 Å and 6 Se at 2.54 Å. One Ta lies 0.58 Å sideways from a site of W, with 6 Se at 2.45 (×2) and 2.83 (×4) Å and 5 W at 2.46, 2.91 (×2) and 3.39 (×2) Å. Of the host's atoms, these have drawn together: W–W from 3.29 to 2.91 Å (×4).", "Bader_charges_e": ["W +0.82", "Ta +1.42"], "one_electron_levels_in_the_gap_eV": {"HSE06": ["1.61: empty, 63% on W, 34% on Se", "1.85: empty, 69% on W, 30% on Se", "1.91: empty, 67% on W, 32% on Se", "1.95: empty, 70% on W, 27% on Se"], "r²SCAN+rVV10 with spin–orbit coupling": ["1.01 (×2): empty", "1.18 (×2): empty", "1.27 (×2): empty"]}, "charge_correction_eV": 0.75, "nearest_atoms": ["W 1.07 0.62 0.00", "Ta -1.07 -0.62 0.00", "W 1.07 3.05 0.00", "W 3.18 -0.60 0.00", "Se -2.47 -1.42 1.84", "Se -2.47 -1.42 -1.83", "Se -0.58 1.64 1.64", "Se -0.59 1.64 -1.64", "Se 1.13 -1.33 1.64", "Se 1.13 -1.33 -1.64", "Se 2.75 1.59 1.64", "Se 2.75 1.59 -1.64", "W -3.97 -0.37 0.00", "W -2.30 -3.25 0.00", "W -2.29 2.54 0.00", "W 1.06 -3.26 0.00", "W 4.42 2.55 0.00"]}, {"charge": 0, "method": "HSE06", "net_spin_μB": 1, "structure": "One W lies 0.08 Å from the sheet's middle plane, in a hollow, with 4 W at 2.44, 2.47, 3.77 and 3.87 Å, 1 Ta at 2.48 Å and 6 Se at 2.51 (×2), 2.53 and 2.58 (×3) Å. One Ta lies 0.51 Å sideways from a site of W, with 6 Se at 2.46 (×2), 2.74, 2.77, 2.79 and 2.81 Å and 5 W at 2.48, 2.96 (×2) and 3.38 (×2) Å. Of the host's atoms, these have drawn together: W–W from 3.29 to 2.81 Å, W–W from 3.29 to 2.92 Å (×2) and W–W from 3.29 to 2.94 Å. Of the host's atoms, these have drawn apart: Se–W from 2.52 to 3.29 Å.", "largest_moments_μB": ["W 0.71", "Se 0.06"], "Bader_charges_e": ["W +0.82", "Ta +1.44"], "one_electron_levels_in_the_gap_eV": {"HSE06": ["0.68: up, filled, 63% on W, 34% on Se", "1.75: up, empty, 63% on W, 33% on Se", "1.98: up, empty, 68% on W, 31% on Se", "1.76: down, empty, 61% on W, 34% on Se, 5% on Ta", "2.00: down, empty, 68% on W, 31% on Se"], "r²SCAN+rVV10 with spin–orbit coupling": ["0.60: filled", "1.14: empty", "1.17: empty", "1.35 (×2): empty"]}, "nearest_atoms": ["W 1.09 0.59 0.12", "Ta -1.09 -0.59 0.06", "W 3.07 -0.81 -0.13", "Se -2.54 -1.43 1.86", "Se -2.53 -1.40 -1.77", "W 1.00 3.06 0.08", "Se -0.61 1.62 -1.54", "Se 0.94 -1.33 -1.62", "Se 1.05 -1.37 1.68", "Se 2.64 1.62 -1.58", "Se 2.55 1.84 1.76", "Se -0.65 1.64 1.71", "W -2.38 -3.25 0.02", "W -4.04 -0.37 0.04", "W -2.36 2.54 0.05", "W 0.99 -3.27 -0.01", "W 4.31 2.57 0.05"], "next_states_found": [{"higher_by_eV": {"HSE06": 0.04}, "net_spin_μB": 1, "structure": "One W lies in the sheet's middle plane, in a hollow, with 6 Se at 2.49 (×2), 2.58 (×2) and 2.65 (×2) Å, 3 W at 2.51, 2.53 and 3.72 Å and 1 Ta at 2.69 Å. One Ta lies in the sheet's middle plane, in a hollow, with 6 Se at 2.50 (×2), 2.65 (×2) and 2.74 (×2) Å and 5 W at 2.54, 2.62, 2.69, 3.59 and 3.97 Å. A site of W is empty, and around it Se–Se is 3.33, 3.39, 3.46, 3.66 (×4) and 3.76 (×2) Å, against 3.29 and 3.32 Å in the perfect sheet."}, {"higher_by_eV": {"HSE06": 0.07}, "net_spin_μB": 1, "structure": "One W lies in the sheet's middle plane, in a hollow, with 3 W at 2.45 (×2) and 3.84 Å, 1 Ta at 2.46 Å and 6 Se at 2.52 (×2) and 2.54 (×4) Å. One Ta lies 0.55 Å sideways from a site of W, with 6 Se at 2.45 (×2) and 2.82 (×4) Å and 5 W at 2.46, 2.92 (×2) and 3.40 (×2) Å. Of the host's atoms, these have drawn together: W–W from 3.29 to 2.89 Å (×2) and W–W from 3.29 to 2.91 Å (×2)."}]}, {"charge": -1, "method": "HSE06", "net_spin_μB": 0, "structure": "One W lies in the sheet's middle plane, in a hollow, with 6 Se at 2.49 (×2), 2.58 (×2) and 2.64 (×2) Å, 4 W at 2.51, 2.53, 3.79 and 3.88 Å and 1 Ta at 2.65 Å. One Ta lies in the sheet's middle plane, in a hollow, with 6 Se at 2.51 (×2), 2.64 (×2) and 2.75 (×2) Å and 5 W at 2.57, 2.60, 2.65, 3.66 and 3.95 Å. A site of W is empty, and around it Se–Se is 3.27, 3.37, 3.42, 3.52 (×2), 3.68 (×2) and 3.78 (×2) Å, against 3.29 and 3.32 Å in the perfect sheet.", "Bader_charges_e": ["W +0.84", "Ta +1.43"], "one_electron_levels_in_the_gap_eV": {"HSE06": ["0.57: filled, 66% on W, 30% on Se, 5% on Ta", "0.83: filled, 56% on W, 30% on Se, 14% on Ta", "1.84: empty, 69% on W, 29% on Se", "2.03: empty, 62% on W, 31% on Se, 7% on Ta"], "r²SCAN+rVV10 with spin–orbit coupling": ["0.40 (×2): filled", "0.66 (×2): filled", "1.23 (×2): empty"]}, "charge_correction_eV": 0.73, "nearest_atoms": ["W -1.34 0.32 0.00", "Ta 1.30 0.18 0.00", "Se -1.69 -1.53 1.63", "Se -1.69 -1.53 -1.63", "Se 1.83 -1.57 1.71", "Se 1.83 -1.57 -1.71", "W -3.59 -0.80 0.00", "W -1.63 2.83 0.00", "W 3.67 -0.80 0.00", "Se 0.00 1.73 1.69", "Se 0.00 1.73 -1.69", "W 1.68 2.76 0.00", "Se -3.18 1.35 1.59", "Se -3.18 1.35 -1.59", "Se 3.25 1.32 -1.57", "Se 3.25 1.32 1.57", "W -1.60 -3.46 0.00", "W 1.70 -3.45 0.00"]}], "lowest_neutral_shapes_of_the_search": [{"method": "r²SCAN+rVV10, roughly, in the small cell", "above_the_lowest_eV": 0.0, "net_spin_μB": 1, "structure": "One W lies in the sheet's middle plane, in a hollow, with 5 W at 2.45 (×2), 3.87 (×2) and 3.88 Å, 1 Ta at 2.46 Å and 6 Se at 2.55 Å. One Ta lies 0.57 Å sideways from a site of W, with 6 Se at 2.45 (×2), 2.80 (×2) and 2.85 (×2) Å and 5 W at 2.46, 2.82, 2.90, 3.35 and 3.44 Å. Of the host's atoms, these have drawn together: W–W from 3.30 to 2.82 Å, W–W from 3.30 to 2.83 Å, W–W from 3.30 to 2.85 Å and W–W from 3.30 to 2.89 Å."}, {"method": "r²SCAN+rVV10, roughly, in the small cell", "above_the_lowest_eV": 0.0, "net_spin_μB": 1, "structure": "One W lies 0.07 Å from the sheet's middle plane, in a hollow, with 4 W at 2.43, 2.47, 3.77 and 3.85 Å, 1 Ta at 2.48 Å and 6 Se at 2.52 (×2), 2.54 and 2.60 (×3) Å. One Ta lies 0.48 Å sideways from a site of W, with 6 Se at 2.46 (×2), 2.74, 2.78 (×2) and 2.81 Å and 5 W at 2.48, 2.90, 2.93 and 3.38 (×2) Å. Of the host's atoms, these have drawn together: W–W from 3.30 to 2.73 Å, W–W from 3.30 to 2.89 Å (×2) and W–W from 3.30 to 2.91 Å. Of the host's atoms, these have drawn apart: Se–W from 2.53 to 3.31 Å."}, {"method": "r²SCAN+rVV10, roughly, in the small cell", "above_the_lowest_eV": 0.21, "net_spin_μB": 1, "structure": "One W lies in the sheet's middle plane, in a hollow, with 6 Se at 2.48 (×2), 2.59 (×2) and 2.67 (×2) Å, 4 W at 2.49, 2.53, 3.72 and 3.87 Å and 1 Ta at 2.66 Å. One Ta lies in the sheet's middle plane, in a hollow, with 6 Se at 2.50 (×2), 2.64 (×2) and 2.76 (×2) Å and 5 W at 2.52, 2.60, 2.66, 3.60 and 3.94 Å. A site of W is empty, and around it Se–Se is 3.35, 3.43, 3.48, 3.52 (×2), 3.62 (×2) and 3.71 (×2) Å, against 3.30 and 3.33 Å in the perfect sheet. Of the host's atoms, these have drawn together: W–W from 3.30 to 2.92 Å and W–W from 3.30 to 2.93 Å."}, {"method": "r²SCAN+rVV10, roughly, in the small cell", "above_the_lowest_eV": 0.56, "net_spin_μB": 1, "structure": "One W lies 1.14 Å along the normal and 0.17 Å sideways from a site of W, with 1 Ta at 2.37 Å, 3 Se at 2.38 (×2) and 2.41 Å and 6 W at 3.36 (×2), 3.53 (×2) and 3.61 (×2) Å. From it, that site's other neighbours are 3 Se at 3.86 and 3.90 (×2) Å. One Ta lies 1.23 Å along the normal and 0.17 Å sideways from a site of W, with 7 W at 2.37, 3.40 (×2), 3.56 (×2) and 3.64 (×2) Å and 3 Se at 2.42 (×2) and 2.45 Å."}], "the_same_neutral_atoms_as_another_defect": {"lower_by_eV": {"HSE06": 2.06, "r²SCAN+rVV10": 2.09}, "method": "HSE06", "net_spin_μB": 1, "structure": "One W lies 0.22 Å outwards and 0.85 Å sideways from a site of Se, with 3 Se at 2.27 and 2.57 (×2) Å, 3 W at 2.59 (×2) and 3.19 Å and 1 Ta at 3.48 Å. One Se lies 2.06 Å outwards and 0.48 Å sideways from a site of Se, with 1 W at 2.27 Å. One Ta lies on a site of W, with 6 Se at 2.55 (×2), 2.57 (×2) and 2.60 (×2) Å and 7 W at 3.29 (×4), 3.34 (×2) and 3.48 Å. Those two sites are 4.14 Å apart."}, "run_times": ["r²SCAN+rVV10 single point in our DFT code (48 atoms): 18 s on 4 vCPUs (AMD EPYC).", "r²SCAN+rVV10 rough relaxations of the search, up to eight in turn, in our DFT code, 19 runs (49 atoms): 166 to 13,275 s each on 4 vCPUs (AMD EPYC, AMD EPYC 9755).", "relaxations with a learned potential, and not DFT (49 atoms): 10 s on one shared H100.", "r²SCAN+rVV10 single point in our DFT code, 6 runs (108 to 109 atoms): 36 to 179 s each on 16 vCPUs (AMD EPYC, AMD EPYC 9755).", "r²SCAN+rVV10 relaxation in our DFT code, 16 runs (109 atoms): 143 to 1,022 s each on 16 vCPUs (AMD EPYC 9755, Intel Xeon 6975P-C).", "HSE06 single point in our DFT code (108 atoms): 14 s on one H200.", "HSE06 relaxation in our DFT code, 11 runs (109 atoms): 13 to 58 s each on one H100.", "r²SCAN+rVV10 search for a lower electronic state in our DFT code, 6 runs (109 atoms): 473 to 922 s each on 16 vCPUs (AMD EPYC 9755).", "HSE06 search for a lower electronic state in our DFT code, 6 runs (109 atoms): 42 to 66 s each on one H100.", "screened hybrid single point in our DFT code (108 atoms): 24 s on one H100.", "screened hybrid single point with a search for a lower electronic state in our DFT code, 4 runs (109 atoms): 43 to 159 s each on one H100.", "rev-vdW-DF2 single point in our DFT code (108 atoms): 27 s on 16 vCPUs (AMD EPYC).", "rev-vdW-DF2 relaxation with a search for a lower electronic state in our DFT code, 4 runs (109 atoms): 118 to 543 s each on 16 vCPUs (AMD EPYC 9755).", "r²SCAN+rVV10 spin–orbit single point in our DFT code (108 atoms): 14 s on one H100.", "r²SCAN+rVV10 spin–orbit single point with a search for a lower electronic state in our DFT code, 4 runs (109 atoms): 21 to 57 s each on one H100.", "r²SCAN+rVV10 single point in our DFT code (243 atoms): 13 s on one H200.", "r²SCAN+rVV10 relaxation in our DFT code, 4 runs (244 atoms): 20 to 48 s each on one H100."]}